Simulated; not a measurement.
{"material": "amorphous Sc₀.₆Hf₀.₄O₁.₇ on GaN", "family": "amorphous insulators on GaN and silicon carbide", "design": {"channel": "GaN", "host": "Sc", "guest": "Hf", "share": 0.4, "nitrogen": 0}, "what": "band alignment of amorphous Sc₀.₆Hf₀.₄O₁.₇ on GaN(0001)", "method": "The line-up is the mean of 10 stacks in r²SCAN, and the insulator's edges are the median of 6 vibrating cells in dielectric-dependent PBE0. All were quenched with the learned potential PET-MAD. The channel's edges are HSE06's, with spin–orbit coupling. The code is our DFT code, but for the channel's lattice and spin–orbit shift and the permittivity, which are VASP's. The interfaces are abrupt, with no interlayer. A stack has a gap if r²SCAN gives it over 0.3 eV at its one k-point. The others are averaged in, and the barriers are unsound if they are the majority. The optical permittivity is from r²SCAN in VASP.", "check_against_measurements": {"summary": "Barriers for holes were compared with 18 photoemission values from three groups, mostly of simple oxides on GaN. A change of insulator within one group's values was 0.63 eV off, against 1.03 eV for predicting no change, but among the metal oxides alone it was hardly better than predicting no change. Barriers for electrons failed the same check (1.6 eV off, no better than no change), and oxynitrides, the interface's own dipole and the other properties are unchecked.", "properties": {"barrier for holes": {"bar": "missed, with an error in a change of 0.63 eV, where 0.5 was allowed and predicting no change gives 1.03", "least_change_taken_as_resolved": "0.65 eV"}}, "failed": {"barrier for electrons": "an error in a change of 1.63 eV, against a bar of 0.50 and 1.60 for predicting no change"}}, "caveats": ["The hybrid's gaps of these glasses can miss those of real films by about 2 eV either way. Silica's is 9.9 eV against a measured 8.9 (Afanas'ev and Stesmans, 2000), and MgO's barriers on GaN are 2.3 eV for holes and 0.1 for electrons, against a measured 1.2 and 2.8 (Supardan and colleagues, 2019)."], "caution": "Some of these results are doubtful; see the notes after them.", "percent_of_stacks_with_a_gap": 100.0, "channel_gap_ev": 3.154, "values": {"electron_barrier_ev": 1.791, "hole_barrier_ev": 1.157, "insulator_gap_ev": 6.102, "density_g_cm3": 5.954, "optical_permittivity": 4.083}, "standard_errors_of_sampling": {"electron_barrier_ev": 0.064, "hole_barrier_ev": 0.062, "insulator_gap_ev": 0.051, "density_g_cm3": 0.094, "optical_permittivity": 0.063}, "definitions": "The barrier for holes is the channel's valence edge less the insulator's, and that for electrons is the insulator's conduction edge less the channel's. By our own rule, the glass's valence edge passes over one filled level for every 20 anions, which in oxides usually puts it 0.2 to 0.7 eV under the highest, and with nitrogen can put it further. Its conduction edge passes over up to as many empty levels that are spread over fewer than ten atoms.", "notes_on_the_results": {"known_limit": "Against 12 measured cases on GaN and SiC, ten of this method's conduction edges were within about 0.8 eV, as often high as low. MgO's was about 3 eV too low, and that of an oxide of Al and Ti 1.5 eV too high. So a change in the barrier for electrons between insulators was no better than predicting none. "}, "run_times": ["r²SCAN and HSE06 on the channel's crystal in our DFT code (4 atoms): 11 s on 16 vCPUs (Intel Xeon).", "melt, quench and vibrations of the glass with PET-MAD, 6 runs (108 atoms): 1,511 to 1,806 s each on 4 vCPUs (AMD EPYC).", "r²SCAN relaxation of the glass in our DFT code, 6 runs (108 atoms): 99 to 429 s each on 16 vCPUs (AMD EPYC).", "levels of the glass in our DFT code, once with HSE06 and twice with dielectric-dependent PBE0, 6 runs (108 atoms): 391 to 631 s each on 16 vCPUs (AMD EPYC).", "melt and quench of the insulator on the channel with PET-MAD, 10 runs (285 atoms): 765 to 2,555 s each on 16 vCPUs (AMD EPYC, Intel Xeon).", "r²SCAN relaxation of the stack in our DFT code, 10 runs (375 atoms): 381 to 980 s each on 16 vCPUs (AMD EPYC, Intel Xeon)."]}